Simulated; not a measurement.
{"formula": "Ni3Bi2Te2", "space_group": "C2/m", "property": "relaxed structure and formation energy", "method": {"name": "r²SCAN+rVV10", "program": "dft", "known_error": "On layered crystals in our tests, it missed measured formation enthalpies by 0.08 eV per atom and volumes by 1.9% on average. Its competing phases and elements may have used any of our builds. Put on one zero, their energies agreed within 0.13 meV per atom in nine of ten, but about one magnetic run in fifty ended in another state."}, "notes": ["A learned potential took the relaxation's first steps, and DFT finished it. No distortion of lower symmetry was looked for, except any that an order of spins or orbitals brings, so the crystal may be unstable against one.", "The values with spin–orbit coupling rest on a further run, with no atom moved. All the others leave it out. In our tests on four compounds of Pb, formation energies lay 0.12 eV per atom below measured enthalpies on average without the coupling, and 0.03 below with it.", "The hull is built from a list of measured and predicted phases of these elements, in the same method. Most of those were relaxed by a learned potential and then loosely by DFT, which in a few left the potential's cell as it was.", "In our tests the cohesive energies of 22 transition metals missed by 0.4 eV per atom on average, and a compound carries its elements' errors in proportion.", "Without spin–orbit coupling, which lowers free atoms of Tl, Pb, Bi and Po, the cohesive energy is too high.", "The states at the Fermi level are averaged over about 0.1 eV.", "A label such as Ni1 counts that element's sites, in the structure's order.", "The formation energy is relative to ferromagnetic fcc Ni, rhombohedral Bi and trigonal Te."], "values": {"formation_energy_eV_per_atom": -0.133, "energy_above_hull_meV_per_atom": 19, "cohesive_energy_eV_per_atom": 3.68, "band_gap_eV": 0.0, "states_at_fermi_level_per_eV_per_atom": 0.56, "unenhanced_sommerfeld_coefficient_mJ_per_K2_per_mol_of_atoms": 1.33, "density_g_per_cm3": 9.15, "volume_Å3_per_atom": 22.02, "magnetic_order": "none", "formation_energy_with_spin_orbit_eV_per_atom": -0.098, "band_gap_with_spin_orbit_eV": 0.0, "states_at_fermi_level_with_spin_orbit_per_eV_per_atom": 0.58, "dimensions_of_bonding": 2, "is_polar": false, "nearest_neighbours_Å": {"Ni–Te": 2.45, "Ni–Bi": 2.54}, "neighbours": {"Ni1": "2 Te at 2.52 Å, 4 Ni (2 at 2.61 and 2 at 2.71 Å) and 4 Bi (2 at 2.78 and 2 at 2.91 Å)", "Ni2": "2 Te at 2.53 Å, 4 Ni (2 at 2.66 and 2 at 2.71 Å) and 4 Bi (2 at 2.75 and 2 at 2.87 Å)", "Ni3": "2 Te at 2.45 Å, 3 Bi (1 at 2.54, 1 at 2.72 and 1 at 2.80 Å) and 4 Ni (2 at 2.61 and 2 at 2.66 Å)", "Bi1": "6 Ni at 2.54 to 2.91 Å and 4 Te (2 at 3.39 and 2 at 3.50 Å) [2 more Te at 3.81 Å]", "Bi2": "5 Ni (1 at 2.72, 2 at 2.75 and 2 at 2.78 Å) and 2 Te at 3.40 Å [2 more Te at 3.61 Å]", "Te": "3 Ni (1 at 2.45, 1 at 2.52 and 1 at 2.53 Å) and 4 Bi at 3.39 to 3.61 Å"}, "shortest_distances_of_other_pairs_Å": {"Bi–Bi": 3.63}, "lowest_mixture_of_other_formulas": [{"formula": "BiNiTe", "space_group": "Pmn2_1", "share_of_atoms": 0.857, "formation_energy_eV_per_atom": -0.177, "structure_is_from": "OQMD"}, {"formula": "Ni", "share_of_atoms": 0.143}], "energy_above_that_mixture_meV_per_atom": 19}, "structure": {"cell": {"a": 10.846, "b": 8.168, "c": 8.791, "beta": 127.65}, "sites": [["Ni", "4e", 0.25, 0.25, 0], ["Ni", "4g", 0, 0.2469, 0], ["Ni", "4i", 0.2009, 0, 0.1418], ["Bi", "4i", 0.0121, 0, 0.7774], ["Bi", "4i", 0.4696, 0, 0.1811], ["Te", "8j", 0.2229, 0.235, 0.6948]], "relaxed_in": "r²SCAN+rVV10", "before_relaxation": {"source": "a guess, made by putting other elements into another crystal's structure, and relaxing or resizing it with learned potentials", "space_group": "C2/m", "cell": {"a": 10.91, "b": 8.23, "c": 8.862, "beta": 127.94}, "sites": [["Ni", "4e", 0.25, 0.25, 0], ["Ni", "4g", 0, 0.2475, 0], ["Ni", "4i", 0.2045, 0, 0.1456], ["Bi", "4i", 0.0139, 0, 0.7829], ["Bi", "4i", 0.4688, 0, 0.1819], ["Te", "8j", 0.2237, 0.2335, 0.698]]}}, "notes_on_the_results": {"notes": ["Through its 4 Te, Bi1 shares an edge with 1 Bi, and corners with 6 Bi (Bi–Te–Bi 73 to 160°). Through its 2 Te, Bi2 shares an edge with 1 Bi, and corners with 2 Bi (Bi–Te–Bi 73°). That count leaves out Ni.", "The strongest bonds, judged by their lengths, form layers, and the shortest contact between those is Bi–Te at 3.81 Å.", "Learned potentials relaxed some other structures of this formula and put them higher, and DFT didn't calculate them. The nearest is in space group I2_13, and is estimated to lie about 70 meV per atom higher.", "The relaxed crystal is itself among the listed phases, one built by analogy with a form of Ni₃Bi₂Se₂.", "No lower state came from starting with parallel or opposed spins."]}, "run_times": {"relaxation_and_ground_state": ["The learned potential PET-OMat, first guess at the structure, which DFT may not use (14 atoms): 10 s on 4 vCPUs (AMD EPYC).", "r²SCAN+rVV10 single point (14 atoms, 36 k-points, spin-polarised): 32 s on 4 vCPUs (AMD EPYC).", "r²SCAN+rVV10 single point, 10 runs (light settings): from 8 s (14 atoms, 120 k-points) to 36 s (14 atoms, 120 k-points, spin-polarised) on 16 vCPUs (AMD EPYC), summing to 3.0 min.", "r²SCAN+rVV10 relaxation, 2 runs (14 atoms): 31 s (144 k-points, 7 steps) and 34 s (288 k-points, 4 steps) on 16 vCPUs (AMD EPYC).", "r²SCAN+rVV10 single point with band energies (14 atoms, 150 k-points, bands at 186 k-points): 24 s on 16 vCPUs (AMD EPYC).", "r²SCAN+rVV10 single point with density of states (14 atoms, 75 k-points, 600-point k-mesh for the density of states): 20 s on 16 vCPUs (AMD EPYC).", "r²SCAN+rVV10+SOC single point with density of states (14 atoms, 75 k-points, 600-point k-mesh for the density of states): 96 s on 16 vCPUs (AMD EPYC).", "Together these used 1.8 vCPU-hours."]}}